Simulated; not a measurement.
{"formula": "Ba2LaAg5Se6", "space_group": "C2/m", "property": "Bader charges", "method": {"name": "r²SCAN+rVV10, with Bader's analysis of the density", "program": "our DFT code", "known_error": "In our tests on over 100 crystals, our DFT code's and VASP's mean charges of an element differed by 0.01 e in the median, and by about 0.3 e at most, in perchlorates, where our DFT code's match a calculation with all the electrons."}, "notes": ["Sites are numbered by element in the order of the structure's list, and are given only where an element's atoms differ by 0.05 e or more.", "A Bader charge is not an oxidation state: in a salt it's usually smaller, and in an alloy it also counts how the atoms share the space.", "Our own script averages the atoms' charges, and gives any maximum of the density on a bond between two like atoms of a non-metal or metalloid to those atoms.", "The remaining notes are on the crystal's structure and ground state.", "r²SCAN+rVV10 puts Cu's and Ag's filled d levels too high, so such a compound's gap is typically 0.6 to 1.1 eV too narrow, and can close."], "structure": {"cell": {"a": 14.328, "b": 4.417, "c": 11.49, "beta": 92.95}, "sites": [["Ag", "2a", 0, 0, 0], ["Ag", "4i", 0.0253, 0, 0.2529], ["Ag", "4i", 0.3668, 0, 0.0318], ["Ba", "4i", 0.2484, 0, 0.7136], ["La", "2d", 0, 0.5, 0.5], ["Se", "4i", 0.1366, 0, 0.449], ["Se", "4i", 0.1627, 0, 0.096], ["Se", "4i", 0.4189, 0, 0.2546]], "relaxed_in": "r²SCAN+rVV10", "starting_structure": "a calculated one, made by putting other elements into a structure from the Materials Project or the Crystallography Open Database and relaxing it with the learned potential PET-OMat"}, "values": {"mean_charges_e": {"Ag": 0.24, "Ba": 1.46, "La": 1.82, "Se": -0.99}, "charges_of_unlike_sites_e": {"Ag1": 0.23, "Ag2": 0.21, "Ag3": 0.28, "Se1": -1.21, "Se2": -0.79, "Se3": -0.98}, "mean_basin_volumes_Å3": {"Ag": 20.9, "Ba": 27.1, "La": 21.7, "Se": 30.5}}, "ground_state": {"method": "r²SCAN+rVV10", "program": "our DFT code", "energy_above_hull_meV_per_atom": 0, "magnetic_order": "none"}, "run_times": {"this_property": ["Our DFT code, r²SCAN+rVV10 single point with Bader charges (14 atoms, 108 k-points): 18 s on 16 vCPUs (AMD EPYC)."]}}